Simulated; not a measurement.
{"formula": "Ag4Cu3F10", "space_group": "Immm", "property": "a calculation that gave no result", "of": {"calculation": "magnetocrystalline anisotropy", "settings": {"functional": "r2SCAN", "self-consistent": false}}, "method": {"name": "magnetocrystalline anisotropy, for the crystal as relaxed in r²SCAN+U (U = 3 eV on Cu)", "program": "dft"}, "notes": ["The remaining notes are on the crystal's structure and ground state.", "In our tests on five chlorides and bromides, the gap in r²SCAN with a U was up to 1.5 eV too narrow. We have tested no fluoride, whose gap may be several eV too narrow.", "r²SCAN+U can choose the wrong magnetic order, or give one to a crystal that really has none.", "Where Cu is beyond divalent, the gap and the moments can be false: r²SCAN with a U gave both to LaCuO₃, whose films are paramagnetic metals (Wang et al., arXiv:2504.07369, 2025).", "With a U, an order of the d orbitals can distort a crystal far more than it really does."], "caution": "The crystal's structure or ground state is in some doubt; see the notes after the results.", "structure": {"cell": {"a": 3.899, "b": 4.3, "c": 26.35}, "sites": [["Ag", "4i", 0, 0, 0.3009], ["Ag", "4i", 0, 0, 0.4313], ["Cu", "2a", 0, 0, 0], ["Cu", "4i", 0, 0, 0.1438], ["F", "2b", 0, 0.5, 0.5], ["F", "2d", 0.5, 0, 0.5], ["F", "4i", 0, 0, 0.0715], ["F", "4i", 0, 0, 0.215], ["F", "4j", 0.5, 0, 0.1419], ["F", "4j", 0.5, 0, 0.3629]], "relaxed_in": "r²SCAN+U (U = 3 eV on Cu)", "starting_structure": "a calculated one from the Alexandria database"}, "ground_state": {"method": "r²SCAN+U", "program": "dft", "energy_above_hull_meV_per_atom": 51, "magnetic_order": "antiferromagnetic", "kind_of_order_is_decided_in_this_method": false}, "notes_on_the_results": {"notes": ["The anisotropy is not settled, since second variation couldn't be solved, and self-consistent runs alone aren't made for an order of so low a symmetry. The finest k-mesh has 49 points, with a smearing of 0.05 eV.", "The remaining notes are on the crystal's structure and ground state.", "The crystal's relaxation began in space group I4/mmm with 17 atoms in the primitive cell, and didn't keep that symmetry.", "The pattern of the opposed spins is in doubt, since the order that was lowest in rougher runs seems to lack a change of structure by which the ground state gained.", "Against the structure on which the magnetic orders were first compared, the lowest one's relaxation strains the crystal by up to 5.1% and shifts atoms by up to 0.06 Å.", "The magnetic order is in doubt, since the runs that ranked the orders may have filled the orbitals differently."]}, "run_times": {"this_calculation": ["r²SCAN single point with force-theorem magnetic anisotropy, stopped by an error (34 atoms, 36 k-points, spin-polarised): 90 s on 16 vCPUs (AMD EPYC).", "r²SCAN single point, 2 runs (34 atoms, spin-polarised): 30 s (36 k-points) and 47 s (49 k-points) on 16 vCPUs (AMD EPYC).", "pymatgen, Ewald sums of magnetic dipoles: 1 s on 4 vCPUs (AMD EPYC).", "Together these used 45 vCPU-minutes."]}}